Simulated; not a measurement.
{"formula": "NaNiF3", "space_group": "Pnma", "property": "phonon spectrum", "method": {"name": "harmonic phonons by finite displacements in r²SCAN+U", "program": "The DFT code for the forces and phonopy 4.13 for the interpolation, with our own scripts for the force constants and sums", "known_error": "In our tests of r²SCAN on magnetic insulators, mostly with a U, the highest optical frequency at Γ, without any longitudinal shift, was typically 1% from the measured one and at worst 35% (17 crystals), and the entropy, which lacks the spins' part, up to 22% too low (4)."}, "notes": ["The force constants are from frozen waves at 8 distinct wavevectors, on a superlattice that is at least 10 Å across.", "The LO–TO splitting is from Born charges and ε∞ found by perturbation theory with PBEsol+U, on the crystal as relaxed in PBEsol+U, with a U of 6.2 eV on Ni, so the longitudinal modes and the highest frequency are less sure than the rest.", "The optical frequencies at Γ are without the shift of the longitudinal modes.", "The sums over the modes are given whether or not the crystal survives to each temperature, and leave out anharmonicity, thermal expansion and the spins' part.", "An instability between the calculated wavevectors could be missed, as could a weak one to a uniform strain.", "The Debye temperature is that of a Debye spectrum with the same mean frequency, and can lie far from the usual one, which rests on the sound waves.", "The dispersion's lines are in the reciprocal axes of the conventional cell, and run from Γ up to the wave that doubles the primitive cell. A point with * is interpolated, which is least sure for the lowest branches, and can make a real mode imaginary. At ζ = 0 the longitudinal modes have their shift for that direction.", "Wavevectors q are in the reciprocal axes of the conventional cell.", "The remaining notes are on the crystal's structure and ground state.", "In our tests on five chlorides and bromides, the gap in r²SCAN with a U was up to 1.5 eV too narrow. We have tested no fluoride, whose gap may be several eV too narrow.", "r²SCAN+U can choose the wrong magnetic order, or give one to a crystal that really has none."], "values": {"has_imaginary_modes": false, "highest_frequency_cm-1": 532, "optical_frequencies_at_gamma_cm-1": [87, 98, 116, 125, 139, 140, 143, 147, 149, 152, 153, 154, 167, 173, 174, 178, 184, 193, 201, 209, 210, 215, 216, 219, 229, 241, 243, 245, 248, 254, 256, 268, 269, 275, 294, 295, 297, 303, 311, 316, 319, 324, 333, 342, 361, 361, 365, 379, 430, 433, 436, 440, 441, 444, 474, 497, 519], "highest_longitudinal_frequency_at_gamma_cm-1": 532, "frequencies_at_zone_boundary_cm-1": {"q = (0, 1/2, 0)": [58, 58, 66, 66, 108, 108, 119, 119, 129, 129, 153, 153, 156, 156, 171, 171, 186, 186, 199, 199, 203, 203, 203, 203, 207, 207, 209, 209, 245, 245, 256, 256, 262, 262, 275, 275, 285, 285, 294, 294, 306, 306, 317, 317, 325, 325, 355, 355, 363, 363, 397, 397, 434, 434, 441, 441, 507, 507, 515, 515], "q = (0, 0, 1/2)": [79, 79, 93, 93, 115, 115, 122, 122, 129, 129, 133, 133, 165, 165, 165, 165, 174, 174, 175, 175, 186, 186, 203, 203, 224, 224, 231, 231, 239, 239, 250, 250, 253, 253, 278, 278, 285, 285, 293, 293, 299, 299, 304, 304, 343, 343, 363, 363, 384, 384, 403, 403, 408, 408, 437, 437, 514, 514, 515, 515], "q = (1/2, 0, 0)": [86, 86, 91, 91, 110, 110, 124, 124, 126, 126, 150, 150, 154, 154, 161, 161, 167, 167, 192, 192, 192, 192, 208, 208, 211, 211, 232, 232, 243, 243, 254, 254, 255, 255, 275, 275, 276, 276, 295, 295, 304, 304, 319, 319, 333, 333, 350, 350, 383, 383, 407, 407, 411, 411, 436, 436, 514, 514, 517, 517], "q = (1/2, 0, 1/2)": [86, 86, 93, 93, 121, 121, 124, 124, 138, 138, 146, 146, 152, 152, 160, 160, 162, 162, 172, 172, 182, 182, 184, 184, 199, 199, 222, 222, 247, 247, 257, 257, 263, 263, 270, 270, 280, 280, 298, 298, 317, 317, 333, 333, 336, 336, 362, 362, 378, 378, 430, 430, 437, 437, 439, 439, 476, 476, 496, 496], "q = (1/2, 1/2, 0)": [89, 89, 89, 89, 112, 112, 112, 112, 142, 142, 142, 142, 164, 164, 164, 164, 183, 183, 183, 183, 196, 196, 196, 196, 227, 227, 227, 227, 247, 247, 247, 247, 269, 269, 269, 269, 287, 287, 287, 287, 307, 307, 307, 307, 333, 333, 333, 333, 407, 407, 407, 407, 409, 409, 409, 409, 523, 523, 523, 523], "q = (0, 1/2, 1/2)": [93, 93, 99, 99, 101, 101, 112, 112, 136, 136, 136, 136, 159, 159, 168, 168, 180, 180, 182, 182, 190, 190, 200, 200, 219, 219, 228, 228, 236, 236, 253, 253, 269, 269, 271, 271, 288, 288, 292, 292, 296, 296, 303, 303, 343, 343, 346, 346, 404, 404, 404, 404, 409, 409, 412, 412, 521, 521, 522, 522], "q = (1/2, 1/2, 1/2)": [104, 104, 104, 104, 118, 118, 118, 118, 130, 130, 130, 130, 150, 150, 150, 150, 168, 168, 168, 168, 189, 189, 189, 189, 223, 223, 223, 223, 254, 254, 254, 254, 270, 270, 270, 270, 285, 285, 285, 285, 307, 307, 307, 307, 361, 361, 361, 361, 392, 392, 392, 392, 435, 435, 435, 435, 499, 499, 499, 499]}, "dispersion_cm-1": {"(ζ, 0, 0)": {"ζ = 0": [0, 0, 0, 87, 98, 116, 125, 140, 143, 143, 147, 149, 152, 153, 154, 167, 173, 174, 183, 184, 193, 201, 209, 213, 215, 216, 219, 229, 241, 243, 245, 248, 254, 256, 269, 271, 294, 295, 297, 303, 311, 316, 316, 319, 324, 333, 342, 361, 361, 365, 380, 430, 433, 440, 441, 444, 474, 497, 519, 532], "ζ = 1/4*": [46, 50, 89, 98, 113, 117, 117, 121, 128, 135, 139, 142, 147, 155, 161, 162, 172, 176, 182, 197, 197, 198, 203, 208, 215, 223, 227, 231, 243, 245, 247, 248, 257, 259, 261, 274, 281, 291, 301, 303, 304, 304, 317, 322, 329, 334, 337, 368, 369, 378, 384, 408, 430, 435, 435, 439, 494, 504, 519, 528], "ζ = 1/2": [86, 86, 91, 91, 110, 110, 124, 124, 126, 126, 150, 150, 154, 154, 161, 161, 167, 167, 192, 192, 192, 192, 208, 208, 211, 211, 232, 232, 243, 243, 254, 254, 255, 255, 275, 275, 276, 276, 295, 295, 304, 304, 319, 319, 333, 333, 350, 350, 383, 383, 407, 407, 411, 411, 436, 436, 514, 514, 517, 517]}, "(0, ζ, 0)": {"ζ = 0": [0, 0, 0, 87, 108, 116, 125, 139, 140, 143, 147, 149, 152, 153, 167, 173, 174, 178, 178, 184, 193, 201, 209, 210, 215, 216, 219, 235, 241, 243, 248, 254, 256, 260, 268, 269, 275, 294, 295, 297, 303, 311, 319, 324, 333, 341, 342, 361, 361, 365, 379, 432, 433, 436, 440, 444, 474, 497, 519, 528], "ζ = 1/4*": [30, 34, 64, 80, 94, 112, 115, 131, 139, 144, 147, 153, 159, 162, 165, 167, 180, 180, 183, 193, 197, 197, 207, 208, 208, 212, 214, 233, 240, 243, 253, 257, 260, 265, 265, 274, 274, 290, 295, 300, 304, 311, 312, 321, 330, 335, 345, 362, 365, 368, 374, 421, 432, 435, 440, 443, 486, 505, 519, 523], "ζ = 1/2": [58, 58, 66, 66, 108, 108, 119, 119, 129, 129, 153, 153, 156, 156, 171, 171, 186, 186, 199, 199, 203, 203, 203, 203, 207, 207, 209, 209, 245, 245, 256, 256, 262, 262, 275, 275, 285, 285, 294, 294, 306, 306, 317, 317, 325, 325, 355, 355, 363, 363, 397, 397, 434, 434, 441, 441, 507, 507, 515, 515]}, "(0, 0, ζ)": {"ζ = 0": [0, 0, 0, 87, 98, 116, 125, 139, 140, 143, 147, 149, 152, 153, 154, 167, 174, 178, 184, 189, 193, 201, 209, 210, 215, 216, 219, 229, 243, 245, 247, 248, 254, 262, 268, 269, 275, 294, 295, 297, 303, 311, 316, 319, 332, 342, 361, 361, 365, 365, 379, 430, 433, 436, 440, 441, 474, 497, 519, 529], "ζ = 1/4*": [40, 52, 82, 100, 107, 116, 117, 125, 128, 134, 139, 144, 155, 159, 163, 163, 164, 168, 184, 185, 193, 202, 208, 209, 218, 221, 227, 231, 243, 244, 245, 247, 253, 258, 264, 276, 280, 293, 294, 297, 300, 308, 309, 312, 322, 353, 364, 368, 370, 378, 382, 411, 423, 428, 435, 439, 497, 502, 519, 525], "ζ = 1/2": [79, 79, 93, 93, 115, 115, 122, 122, 129, 129, 133, 133, 165, 165, 165, 165, 174, 174, 175, 175, 186, 186, 203, 203, 224, 224, 231, 231, 239, 239, 250, 250, 253, 253, 278, 278, 285, 285, 293, 293, 299, 299, 304, 304, 343, 343, 363, 363, 384, 384, 403, 403, 408, 408, 437, 437, 514, 514, 515, 515]}}, "density_of_states": {"bin_width_cm-1": 40, "percent_of_modes": [0, 2, 10, 12, 14, 10, 13, 12, 6, 6, 9, 0, 6, 1]}, "mean_frequency_cm-1": 259, "mean_frequency_by_element_cm-1": {"Na": 189, "Ni": 240, "F": 288}, "debye_temperature_of_the_mean_frequency_K": 496, "widest_gap_cm-1": 30, "branch_groups": [{"branches": 56, "range_cm-1": [0, 444], "kinetic_energy_percent": {"F": 58, "Na": 21, "Ni": 21}}, {"branches": 4, "range_cm-1": [474, 532], "kinetic_energy_percent": {"F": 89}}], "zero_point_energy_meV_per_atom": 48.1, "vibrational_free_energy_meV_per_atom": {"50 K": 48, "100 K": 46, "200 K": 35, "298 K": 14, "600 K": -89, "1000 K": -284}, "vibrational_entropy_J_per_K_mol_atoms": {"50 K": 1.3, "100 K": 5.9, "200 K": 16.0, "298 K": 24.1, "600 K": 40.2, "1000 K": 52.6}, "isochoric_heat_capacity_J_per_K_mol_atoms": {"50 K": 3.4, "100 K": 10.5, "200 K": 18.5, "298 K": 21.6, "600 K": 24.0, "1000 K": 24.6}, "isochoric_specific_heat_at_298_K_J_per_g_K": 0.778, "mean_on_site_force_constant_N_per_m": {"Na": 55, "Ni": 243, "F": 110}, "rms_displacement_along_one_axis_at_298_K_Å": {"Na": 0.119, "Ni": 0.075, "F": 0.105}, "rms_displacement_along_one_axis_at_0_K_Å": {"Na": 0.067, "Ni": 0.04, "F": 0.063}, "rms_displacement_by_axis_at_298_K_Å": {"Na": {"a": 0.109, "b": 0.131, "c": 0.116}, "Ni": {"a": 0.073, "b": 0.075, "c": 0.077}, "F": {"a": 0.103, "b": 0.107, "c": 0.104}}}, "structure": {"cell": {"a": 5.539, "b": 7.652, "c": 5.325}, "sites": [["Na", "4c", 0.0622, 0.25, 0.4819], ["Ni", "4a", 0, 0, 0], ["F", "4c", 0.4633, 0.25, 0.6073], ["F", "8d", 0.1997, 0.5557, 0.6954]], "relaxed_in": "r²SCAN+U (U = 2.4 eV on Ni)", "starting_structure": "a measured one from the Crystallography Open Database"}, "ground_state": {"method": "r²SCAN+U", "program": "dft", "energy_above_hull_meV_per_atom": 0, "magnetic_order": "antiferromagnetic"}, "notes_on_the_results": {"notes": ["The zone's boundary is listed only where a wave doubles the cell. The softest mode there has 42% of its kinetic energy on F, 41% on Ni and 17% on Na, and moves the atoms mostly along c.", "The forces are those of its calculated antiferromagnetic order at 0 K."]}, "run_times": {"this_property": ["r²SCAN+U single point, 81 runs (spin-polarised): from 15 s (20 atoms, 64 k-points) to 61 s (40 atoms, 32 k-points) on 16 vCPUs (AMD EPYC), summing to 49 min.", "PBEsol+U single point (20 atoms, 36 k-points, spin-polarised): 13 s on 4 vCPUs (AMD EPYC).", "PBEsol+U single point (20 atoms, 180 k-points, spin-polarised): 15 s on 16 vCPUs (AMD EPYC).", "PBEsol+U relaxation (20 atoms, 36 k-points, spin-polarised, 5 steps): 12 s on 16 vCPUs (AMD EPYC).", "PBEsol+U single point with band energies, 3 runs (20 atoms, 180 k-points, spin-polarised): from 14 s (bands at 9 k-points) to 22 s (bands at 100 k-points) on 16 vCPUs (AMD EPYC), summing to 52 s.", "PBEsol+U DFPT permittivity and Born charges with their ground state (20 atoms, 36 k-points, further k-points of its own for the field's response, spin-polarised): 29 s on 16 vCPUs (AMD EPYC).", "phonopy, phonon spectrum and thermal properties from given force constants (20 atoms): 7 s on 4 vCPUs (Intel Xeon).", "phonopy, phonon density of states from given force constants (20 atoms): 2 s on 4 vCPUs (Intel Xeon).", "phonopy, phonon dispersion from given force constants (20 atoms): 2 s on 4 vCPUs (Intel Xeon).", "Together these used 13 vCPU-hours."]}}